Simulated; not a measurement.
{"formula": "La2O(CN2)2", "space_group": "C2/c", "property": "a calculation that gave no result", "of": {"calculation": "a search for hops in a learned potential", "settings": {"ion": "O", "by": "interstitial"}}, "method": {"name": "a search for hops in a learned potential, for the crystal as relaxed in r²SCAN", "program": "UPET 0.3.1, and the DFT code"}, "notes": ["The remaining notes are on the crystal's structure and ground state.", "The gap in r²SCAN is typically 20 to 30% too narrow, by our tests."], "structure": {"cell": {"a": 13.54, "b": 6.262, "c": 6.108, "beta": 104.76}, "sites": [["La", "8f", 0.1006, 0.2146, 0.0754], ["C", "8f", 0.1526, 0.2736, 0.6116], ["O", "4e", 0, 0.9741, 0.25], ["N", "8f", 0.0922, 0.3823, 0.4705], ["N", "8f", 0.2084, 0.1582, 0.7523]], "relaxed_in": "r²SCAN", "starting_structure": "a measured one from the Crystallography Open Database"}, "ground_state": {"method": "r²SCAN", "program": "dft", "energy_above_hull_meV_per_atom": 0, "magnetic_order": "none"}, "notes_on_the_results": {"notes": ["No barrier is given for interstitial O, since the search in the learned potential failed to reach the saddle of a hop that may decide the barrier, and a second search, in PET-OMat, gave no sound path either. So DFT had no sound path to calculate. The search ran in the learned potential PET-MAD, in a supercell of 72 atoms that repeats every 8.7 Å, with the crystal's lattice held. The interstitial and its saddles were then relaxed again in a cell of 288 atoms (15.8 Å), whose energies are given. The potential has no notion of charge. The interstitial can rest in several forms. The lowest turned up only along one of the paths, and is at (0.48, 0.03, 0.23), with 3 La at 2.31 to 2.45 Å, 4 N at 2.56 to 2.89 Å and 2 C at 2.70 to 3.10 Å (1 atom of N has moved 1.3 Å). Form A, which is 0.73 eV higher, is at (0.22, 0.08, 0.87), with 1 N at 1.44 Å. Form B, which is 0.80 eV higher, is at (0.43, 0.04, 0.64), with 1 N at 1.44 Å. Form C, which is 0.35 eV higher, is at (0.32, 0.58, 0.01), with 1 C at 1.35 Å. Form D, which is 0.47 eV higher, is at (0.25, 0.04, 0.35), with 1 C at 1.36 Å (1 atom of N has moved 1.2 Å). Energies are counted from the interstitial's lowest form. The interstitial's lowest hops are one from form D to form A, of 0.92 Å, with its saddle at 0.14 eV in the smaller cell; one from form D to form A, of 3.32 Å, at 0.83 eV in the smaller cell; one from form B to form B, of 1.94 Å in the ac plane, at 1.32 eV (0.81 in the smaller cell); one from form A to form B, of 3.52 Å, at 1.81 eV (1.19 in the smaller cell); one from form D to form D, of 3.35 Å, at 2.12 eV (1.50 in the smaller cell). A saddle that is given only for the smaller cell couldn't be followed into the larger. Of 29 candidate hops, 5 were followed to a saddle. The search dropped 2 of the 29 beforehand, for lying over about 5 eV halfway or for sliding to another resting place. As the potential relaxes them, without DFT, the hops that it followed to a saddle cross the crystal along [101] at 1.81 eV, which is at best an upper limit. That figure doesn't count as a value. Halfway along, and roughly relaxed by the potential in the smaller cell, 2 hops whose saddles weren't reached lie at 0.37 eV and 0.45 eV. The search broke down there, so that is no result. The search was then repeated with PET-OMat as the potential. As the potential relaxes them, without DFT, the hops that it followed to a saddle cross the crystal along c at 0.80 eV, which is at best an upper limit. That figure doesn't count as a value. Halfway along, and roughly relaxed by the potential in the smaller cell, 2 hops whose saddles weren't reached lie at 0.32 eV and 0.53 eV. The search broke down there, so that is no result. Every barrier, place, length and energy here, but the perfect crystal's, comes from structures that the learned potential relaxed and DFT didn't. Fixed settings of the search for hops, unless a run says otherwise: BFGS relaxes the defect's forms to 0.015 eV/Å or for 150 steps, whichever comes first. Each hop is first relaxed halfway along, in up to 5 of the roomiest ways past the atoms in between. Only hops that may bear on a barrier, and a few more, get a band, by one of those ways. Another way gets one only if its middle lies below that band's top, so a lower way can be missed. A band starts with 5 to 9 images between its ends, and has springs of 1 eV/Å² and the improved tangent. FIRE moves it to 0.3 eV/Å or for 25 steps, and then, with its top image climbing and looser limits for the others, to 0.04 eV/Å or for 80 steps. A band that passes a resting place is split there. A top image that hasn't settled is then moved on its own, by BFGS. A hop is given up if its ends relax to other places, if over 0.12 eV/Å is left on its top image, or if an atom jumps over 2.2 Å between images. In a larger cell BFGS relaxes each form and saddle to 0.01 eV/Å or for 110 steps, with a saddle kept from moving along its unstable mode, or along its band if none is found. It counts as lost there if its fastest atom's distance to one of its 4 nearest neighbours changes by over 0.3 Å. Any band still running 120 minutes into the search is stopped, and so is any relaxation at 180 minutes. Fixed settings of the denser bands in PET-MAD: up to 12 hops that still have no saddle, and may decide the easiest path or the barrier that was asked for, get such bands from two starts, and keep the lower. Those have 7 to 35 images between their ends, whatever number the run has set, and springs of 5 eV/Å². FIRE moves them whole for up to 250 steps, and only then do their top images climb, by BFGS. They are given up 220 minutes into the search, and in this potential the search's other two limits on time are 180 minutes longer than usual. Within one search, any second potential only recalculates the energies, with no atom moved, and its figures aren't given here."]}, "run_times": {"this_calculation": ["The learned potential PET-MAD, relaxations and nudged elastic bands for an interstitial's hops, then single points of the smaller cell in PET-OMat (73 atoms, at least 5 paths, minima and saddles relaxed again with 289 atoms): 3.9 h on 16 vCPUs (AMD EPYC).", "The learned potential PET-OMat, relaxations and nudged elastic bands for an interstitial's hops, then single points of the smaller cell in PET-MAD (73 atoms, at least 13 paths, minima and saddles relaxed again with 289 atoms): 4.3 h on 16 vCPUs (AMD EPYC).", "Together these used 131 vCPU-hours."]}}